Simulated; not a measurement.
{"formula": "Sr2CoNpO6", "space_group": "P2_1/c", "property": "electric field gradients and quadrupole couplings", "method": {"name": "r²SCAN+U (U = 2.3 eV on Co and 1 eV on Np)", "program": "dft", "known_error": "In our tests on 74 crystals, none a known magnet or with a U, 83 quadrupole couplings lay typically 10% from the measured ones, but small ones can be far off, and in four salts with nearly degenerate d orbitals Fe's Mössbauer splittings were mostly 1.6 to 3 times too large."}, "notes": ["The gradients are for atoms at rest. Vzz is the tensor's principal value of largest size. A coupling is the size of eQVzz/h, for the isotope's tabulated quadrupole moment Q (Stone, IAEA, INDC(NDS)-0833, 2021). A site's number counts its element's sites in the structure's order.", "Spin–orbit coupling is left out, which can move the gradients at and beside Np. In our tests it moved some heavy elements' by next to nothing, and Bi's in Bi₂Se₃ by over half.", "The gradients are those of the magnetic state, whose order, uneven filling of the orbitals or slight distortion can give a site a gradient or an asymmetry that the structure's symmetry forbids. Where it makes a site's atoms differ, the largest is given. An NQR line leaves out the hyperfine field of that order, which would split it.", "The remaining notes are on the crystal's structure and ground state.", "The ground state's moments on neptunium are the spins alone, without the orbital moments that spin–orbit coupling brings. The real moments on neptunium, and their order, may be quite different, or they may vanish.", "In our tests on oxides, the gap in r²SCAN with a U missed measured ones by 0.5 eV on average, and was about as often too wide as too narrow.", "With spin–orbit coupling a gap in r²SCAN+U is usually too narrow, so it needn't be nearer the real one than the gap without.", "r²SCAN+U can choose the wrong magnetic order, or give one to a crystal that really has none."], "caution": "Some of these results are doubtful; see the notes after them.", "values": {"sites": {"Sr": {"Vzz_1e21_V_per_m2": -4.15, "asymmetry": 0.58, "isotope": "87Sr", "quadrupole_coupling_size_MHz": 30.6, "highest_NQR_line_MHz": 4.97}, "Co": {"Vzz_1e21_V_per_m2": 9.86, "asymmetry": 0.15, "Vzz_axis": "at 58° to its shortest bond (to O)", "isotope": "59Co", "quadrupole_coupling_size_MHz": 100, "highest_NQR_line_MHz": 21.4}, "Np": {"Vzz_1e21_V_per_m2": null}, "O1": {"Vzz_1e21_V_per_m2": 3.47, "asymmetry": 0.18, "isotope": "17O", "quadrupole_coupling_size_MHz": 2.15, "highest_NQR_line_MHz": 0.641}, "O2": {"Vzz_1e21_V_per_m2": 3.55, "asymmetry": 0.17, "isotope": "17O", "quadrupole_coupling_size_MHz": 2.2, "highest_NQR_line_MHz": 0.656}, "O3": {"Vzz_1e21_V_per_m2": 3.6, "asymmetry": 0.2, "isotope": "17O", "quadrupole_coupling_size_MHz": 2.23, "highest_NQR_line_MHz": 0.663}}}, "structure": {"cell": {"a": 5.766, "b": 5.796, "c": 9.971, "beta": 125.23}, "sites": [["Sr", "4e", 0.2422, 0.0333, 0.7489], ["Co", "2a", 0, 0, 0], ["Np", "2d", 0.5, 0, 0.5], ["O", "4e", 0.1823, 0.2135, 0.4648], ["O", "4e", 0.2491, 0.7176, 0.4614], ["O", "4e", 0.3222, 0.017, 0.2518]], "relaxed_in": "r²SCAN+U (U = 2.3 eV on Co and 1 eV on Np)", "starting_structure": "a calculated one from the Alexandria database"}, "ground_state": {"method": "r²SCAN+U", "program": "dft", "energy_above_hull_meV_per_atom": 0, "magnetic_order": "ferromagnetic"}, "notes_on_the_results": {"notes": ["In 10²¹ V/m², Vzz comes out as +4.22 (asymmetry 0.80) at Np. That isn't given as a value, since the f shell may be partly filled, and this calculation can't be relied on for which of its orbitals are filled.", "Among the atoms of Co, Vzz lies along 2 different directions.", "By Löwdin's projections, Co's d orbitals hold 7.20 electrons, and dxy + dx²−y² − (dxz + dyz)/2 − dz² is +0.36, with z along the axis of Vzz. These counts move charge from anions to cations, so they compare only between sites with like neighbours, and to about 0.03 electron. A positive imbalance makes Vzz more positive, but uneven p orbitals, which aren't counted, often outweigh it.", "Where the asymmetry is near 1, Vzz's sign and axis say little.", "The remaining notes are on the crystal's structure and ground state.", "The electrons with a U may settle in several states, and this is the lowest that a search found in this cell."]}, "run_times": {"this_property": ["r²SCAN+U single point with electric field gradients (20 atoms, 150 k-points, spin-polarised): 67 s on 16 vCPUs (Intel Xeon).", "r²SCAN+U single point (20 atoms, 150 k-points, spin-polarised): 69 s on 16 vCPUs (Intel Xeon).", "Together these used 36 vCPU-minutes."]}}